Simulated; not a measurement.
{"formula": "Ni2Fe3V(PO4)6", "space_group": "R3", "property": "electric field gradients and quadrupole couplings", "method": {"name": "r²SCAN+U (U = 2.4 eV on Ni, 2.5 eV on Fe and 1 eV on V)", "program": "our DFT code", "known_error": "In our tests on 74 crystals, none a known magnet or with a U, 83 quadrupole couplings lay typically 10% from the measured ones, but small ones can be far off, and in four salts with nearly degenerate d orbitals Fe's Mössbauer splittings were mostly 1.6 to 3 times too large."}, "notes": ["The gradients are for atoms at rest. Vzz is the tensor's principal value of largest size. A coupling is the size of eQVzz/h, for the isotope's tabulated quadrupole moment Q (Stone, IAEA, INDC(NDS)-0833, 2021). A site's number counts its element's sites in the structure's order.", "The gradients are those of the magnetic state, whose order, uneven filling of the orbitals or slight distortion can give a site a gradient or an asymmetry that the structure's symmetry forbids. Where it makes a site's atoms differ, the largest is given. An NQR line leaves out the hyperfine field of that order, which would split it.", "The remaining notes are on the crystal's structure and ground state.", "In our tests on oxides, the gap in r²SCAN with a U missed measured ones by 0.5 eV on average, and was about as often too wide as too narrow.", "r²SCAN+U can choose the wrong magnetic order, or give one to a crystal that really has none."], "caution": "Some of these results are doubtful; see the notes after them.", "structure": {"cell": {"a": 8.529, "c": 20.295}, "sites": [["Ni", "3a", 0, 0, 0.0007], ["Ni", "3a", 0, 0, 0.499], ["Fe", "3a", 0, 0, 0.1414], ["Fe", "3a", 0, 0, 0.6432], ["Fe", "3a", 0, 0, 0.8555], ["V", "3a", 0, 0, 0.3535], ["P", "9b", 0.039, 0.369, 0.4151], ["P", "9b", 0.0379, 0.6684, 0.9143], ["O", "9b", 0.0116, 0.8253, 0.3089], ["O", "9b", 0.0092, 0.1715, 0.4206], ["O", "9b", 0.0226, 0.8361, 0.9287], ["O", "9b", 0.1375, 0.4622, 0.4779], ["O", "9b", 0.1459, 0.4607, 0.3539], ["O", "9b", 0.1469, 0.6845, 0.8542], ["O", "9b", 0.1648, 0.483, 0.74], ["O", "9b", 0.1674, 0.6855, 0.24]], "relaxed_in": "r²SCAN+U (U = 2.4 eV on Ni, 2.5 eV on Fe and 1 eV on V)", "starting_structure": "a calculated one from the Materials Project"}, "values": {"sites": {"Ni1": {"Vzz_1e21_V_per_m2": 0.27, "asymmetry": 0.0, "isotope": "61Ni", "quadrupole_coupling_size_MHz": 1.07, "highest_NQR_line_MHz": 0.534}, "Ni2": {"Vzz_1e21_V_per_m2": 0.068, "asymmetry": 0.0, "isotope": "61Ni", "quadrupole_coupling_size_MHz": 0.265, "highest_NQR_line_MHz": 0.132}, "Fe1": {"Vzz_1e21_V_per_m2": 1.3, "asymmetry": 0.0}, "Fe2": {"Vzz_1e21_V_per_m2": 1.67, "asymmetry": 0.0}, "Fe3": {"Vzz_1e21_V_per_m2": 1.52, "asymmetry": 0.0}, "V": {"Vzz_1e21_V_per_m2": 0.57, "asymmetry": 0.0, "Vzz_axis": "along c", "isotope": "51V", "quadrupole_coupling_size_MHz": 0.722, "highest_NQR_line_MHz": 0.155}, "P1": {"Vzz_1e21_V_per_m2": 2.26, "asymmetry": 0.31}, "P2": {"Vzz_1e21_V_per_m2": 4.55, "asymmetry": 0.34}, "O1": {"Vzz_1e21_V_per_m2": 9.83, "asymmetry": 0.09, "isotope": "17O", "quadrupole_coupling_size_MHz": 6.08, "highest_NQR_line_MHz": 1.82}, "O2": {"Vzz_1e21_V_per_m2": 9.26, "asymmetry": 0.89, "isotope": "17O", "quadrupole_coupling_size_MHz": 5.73, "highest_NQR_line_MHz": 1.54}, "O3": {"Vzz_1e21_V_per_m2": 9.65, "asymmetry": 0.77, "isotope": "17O", "quadrupole_coupling_size_MHz": 5.97, "highest_NQR_line_MHz": 1.64}, "O4": {"Vzz_1e21_V_per_m2": 10.4, "asymmetry": 0.13, "isotope": "17O", "quadrupole_coupling_size_MHz": 6.44, "highest_NQR_line_MHz": 1.92}, "O5": {"Vzz_1e21_V_per_m2": 9.76, "asymmetry": 0.09, "isotope": "17O", "quadrupole_coupling_size_MHz": 6.04, "highest_NQR_line_MHz": 1.81}, "O6": {"Vzz_1e21_V_per_m2": 9.92, "asymmetry": 0.24, "isotope": "17O", "quadrupole_coupling_size_MHz": 6.14, "highest_NQR_line_MHz": 1.82}, "O7": {"Vzz_1e21_V_per_m2": 9.92, "asymmetry": 0.6, "isotope": "17O", "quadrupole_coupling_size_MHz": 6.14, "highest_NQR_line_MHz": 1.73}, "O8": {"Vzz_1e21_V_per_m2": 10.1, "asymmetry": 0.68, "isotope": "17O", "quadrupole_coupling_size_MHz": 6.23, "highest_NQR_line_MHz": 1.74}}}, "ground_state": {"method": "r²SCAN+U", "program": "our DFT code", "energy_above_hull_meV_per_atom": 30, "magnetic_order": "ferrimagnetic", "kind_of_order_is_decided_in_this_method": false}, "notes_on_the_results": {"notes": ["By Löwdin's projections, V's d orbitals hold 3.06 electrons, and dxy + dx²−y² − (dxz + dyz)/2 − dz² is +0.05, with z along the axis of Vzz. These counts move charge from anions to cations, so they compare only between sites with like neighbours, and to about 0.03 electron. A positive imbalance makes Vzz more positive, but uneven p orbitals, which aren't counted, often outweigh it.", "The gradient at Ni1 and Ni2 is less sure than the known error says. In our repeats of gradients over 0.3 × 10²¹ V/m² that passed our other checks, our DFT code's and VASP's sizes differed by over a quarter at 17 of 48 sites of Ni and 12 of 44 of Ir, against 4% of all others.", "Where the asymmetry is near 1, Vzz's sign and axis say little.", "The remaining notes are on the crystal's structure and ground state.", "The magnetic order is undecided, since the lowest states are too close to rank with confidence."]}, "run_times": {"this_property": ["Our DFT code, r²SCAN+U single point with electric field gradients (36 atoms, 98 k-points, spin-polarised): 81 s on 16 vCPUs (AMD EPYC).", "Our DFT code, r²SCAN+U single point (36 atoms, 98 k-points, spin-polarised): 86 s on 16 vCPUs (AMD EPYC).", "Together these used 45 vCPU-minutes."]}}